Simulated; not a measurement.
{"film": "amorphous In–Ga oxide (In:Ga = 1:2)", "defect": "one H in an oxygen vacancy", "method": "Plane-wave PAW DFT in VASP 6.6.1, with the potentials In_d, Ga_d_GW, Zn, O and H, at 450 eV, in a periodic amorphous cell of about 72 metal atoms, made self-consistent at the one k-point (¼, ¼, ¼). Each run begins with a rough one in PBEsol, which in a charged cell gives a BRMIX warning, as it starts from neutral atoms. Every run is a single point at a structure that r²SCAN relaxed in our DFT code, in a cell that a learned potential had quenched. A defect's structure is a minimum from a search about one site. It needn't be the lowest there, nor its charge the stable one. The cell has one defect for about 100 O, and a uniform background cancels any charge. Its O are matched to the perfect film's by the least movement, which also names any vacant site, and a distance from the defect is from the nearest of that site and its H. r²SCAN and LAK are meta-GGAs, and HSE06 is a screened hybrid. A hyperfine coupling, as ESR or ENDOR sees it, is between the cell's one unpaired electron and a nucleus, with the atoms at rest, scalar relativity and no spin–orbit coupling. It has an isotropic (Fermi contact) part and a dipolar one, and its principal values include both. The core's polarisation is included for O, and left out for the metals. The nuclear g-factors are 5.586 for ¹H, −0.758 for ¹⁷O, 1.231 for ¹¹⁵In, 1.344 for ⁶⁹Ga and 0.350 for ⁶⁷Zn, from PySCF's table. An atom's spin is that within its own sphere, so the atoms' spins add up to less than one, and H's small sphere holds only about 37% of a neutral H atom's. The spread is the share of the atoms over which the spin lies, by the participation ratio of their spins' sizes. The pattern's standard deviation is that in field of all the ESR lines together, resolved splittings included, from the couplings of all the cell's In, Ga and H, taken as those isotopes, over all directions, at a g of 2 and in a much greater field. It isn't one line's width, and where one nucleus gives most of it, ESR may see separate lines. In, Ga and Zn count as bonded to O within 2.65, 2.35 and 2.5 Å, and to H within 2.45, 2.2 and 2.25, and H to O within 1.3.", "film's_making": "The film is modelled by 8 cubic, periodic and stoichiometric cells of 180 atoms, with no surface and no hydrogen of their own. A learned potential cooled each from a melt, at 10 K/ps from 1,900 to 700 K, at no pressure. r²SCAN relaxed the cells to zero pressure, though a cube keeps a shear stress of about 1 GPa, and aged them: it put a vacancy (neutral, and +2) or a proton at each O, or a hydride beside each metal atom, relaxed, undid that and relaxed again, and kept any form that was over 0.04 eV lower with no O–O or metal–metal bond. A wider search can still find lower ones. A sputtered or ALD film isn't made so, and its structure may differ.", "known_errors": "Such a form is almost never the stable one, and many sites have none. Of about 2,100, 99% lay over the mean of the two neighbouring charges in HSE06, and a neutral H atom by 1.7 to 3.2 eV. In eight small radicals in r²SCAN, each element's largest principal values were on average within 3% of those of PySCF with all electrons. In another, whose spin lies in a p orbital of O, r²SCAN's isotropic part there was 50% too large, and HSE06's 4%. At a Zn with spin in its d shell, the core's term that is left out can exceed the isotropic coupling. In six defects' cells in r²SCAN, four k-points moved the largest isotropic coupling by at most 3%, though in three the gap closed, so a larger cell, which wasn't tried, might not hold the electron so. LAK's and HSE06's values are at r²SCAN's structure, and would differ at their own. No second code has repeated a film.", "lab_check": "Against the largest principal values at ten nuclei, of interstitial Zn in ZnSe, H in CaF₂, muonium in MgO and the radicals ZnH, GaO and InO, HSE06's median miss was 5%, with eight within 30%, which passes our bars of 15% and three quarters. r²SCAN's was 5%, and LAK's 6%. But the only Ga and In among them, in GaO and InO, were 46 and 68% too small in HSE06, 30 and 44% in r²SCAN, and 10 and 12% in LAK. We found no measured coupling of a vacancy, or in a film.", "series": "Hyperfine couplings: single H atoms in oxygen vacancies in amorphous In–Ga oxide (In:Ga = 1:2)", "cell": {"name": "cell 4, site 120", "atoms_with_no_defect": "In24 Ga48 O108", "side_Å": 13.1, "film's_density_g/cm³": 5.82}, "charge": "0", "hydrogen_is": "H on metal", "metals_about_the_vacant_site_in_the_perfect_film": "Ga3", "atoms_within_4_Å_of_the_defect_or_described_below,_by_their_numbers_in_this_cell,_xyz_in_Å": "the vacant site: 0.22 0.36 -0.56; H 179: 0.00 0.00 0.00; Ga 32: 0.05 1.53 0.54; O 124: 0.98 1.71 -1.44; Ga 48: 1.16 -1.54 -0.01; Ga 37: 0.15 1.18 -2.99; O 165: 2.66 -0.49 -0.66; O 86: 1.50 -0.71 1.99; O 162: -0.30 -2.39 0.97; O 77: -1.57 1.29 1.68; Ga 57: 2.75 1.24 -1.19; O 151: 0.45 -2.16 -1.76; O 92: -0.94 -0.31 -3.24; O 168: -0.99 3.08 0.01; Ga 51: -1.32 -1.80 -2.12; O 130: 1.20 2.20 1.82; Ga 49: 0.27 -1.89 2.66; O 148: -2.44 -2.11 -0.68; O 152: -1.26 2.36 -2.90; O 103: -3.28 0.82 -0.75; Ga 39: -2.70 2.25 0.33; Ga 71: -2.11 -2.97 0.94; Ga 52: -1.67 0.52 3.33; O 175: 2.60 -2.75 0.29; O 142: 3.25 2.74 -0.34; Ga 63: -2.95 1.72 -2.40; O 133: -1.23 -1.24 3.58; In 2: 2.82 2.16 -4.44; O 154: 1.89 1.27 -6.17", "about_this_form": ["A wider search in r²SCAN has since found a lower form at this site and charge.", "This form is a separate and much higher structure, and not the next lower charge's form with one electron fewer."], "electrons": "one more than O²⁻, OH⁻, H⁻ and H₂ need", "spin's_spread": {"r²SCAN": 0.043, "LAK": 0.044, "HSE06": 0.04}, "atom_with_the_most_spin_in_its_sphere": {"r²SCAN": "Ga 37", "LAK": "Ga 37", "HSE06": "Ga 37"}, "nuclei,_which_are_any_H_and_the_atoms_with_the_most_spin_or_contact_density": [{"nucleus": "¹H of atom 179", "neighbours_(and_how_many_O_each_metal_has)": "Ga at 1.62 Å (4 O), Ga at 1.93 Å (5 O); nearest O at 2.44 and 2.59 Å", "spin_in_s,_p_and_d": {"r²SCAN": "0.007 0.000 0.000", "LAK": "0.006 0.000 0.000", "HSE06": "0.006 0.000 0.000"}, "isotropic_coupling_MHz": {"r²SCAN": 27.7, "LAK": 24.1, "HSE06": 21.5}, "principal_values_MHz": {"r²SCAN": [26.6, 27.0, 29.4], "LAK": [23.1, 23.4, 25.9], "HSE06": [20.4, 20.7, 23.3]}}, {"nucleus": "⁶⁹Ga of atom 37", "neighbours": "O at 1.83, 1.84 and 1.86 Å; nearest metal Ga at 3.11 Å", "from_the_defect_Å": 2.56, "in_the_perfect_film": "O at 1.83, 1.83, 1.85 and 1.88 Å; nearest metal Ga at 3.01 Å", "moved_from_there_Å": 0.69, "spin_in_s,_p_and_d": {"r²SCAN": "0.073 0.085 0.009", "LAK": "0.074 0.083 0.008", "HSE06": "0.072 0.085 0.011"}, "isotropic_coupling_MHz": {"r²SCAN": 1412, "LAK": 1434, "HSE06": 1362}, "principal_values_MHz": {"r²SCAN": [1355, 1359, 1522], "LAK": [1373, 1377, 1553], "HSE06": [1304, 1308, 1473]}}, {"nucleus": "¹¹⁵In of atom 2", "neighbours": "O at 2.07, 2.15, 2.23 and 2.27 Å; nearest metal Ga at 3.15 Å", "from_the_defect_Å": 5.0, "in_the_perfect_film": "O at 2.04, 2.08, 2.10 and 2.16 Å; nearest metal Ga at 3.10 Å", "moved_from_there_Å": 0.09, "spin_in_s,_p_and_d": {"r²SCAN": "0.060 0.041 0.009", "LAK": "0.062 0.044 0.007", "HSE06": "0.069 0.042 0.009"}, "isotropic_coupling_MHz": {"r²SCAN": 1829, "LAK": 1715, "HSE06": 1942}, "principal_values_MHz": {"r²SCAN": [1777, 1782, 1928], "LAK": [1660, 1664, 1822], "HSE06": [1886, 1890, 2050]}}, {"nucleus": "¹⁷O of atom 124", "neighbours_(and_how_many_O_each_metal_has)": "Ga at 1.83 Å (3 O), Ga at 1.85 Å (4 O), Ga at 2.19 Å (4 O)", "from_the_defect_Å": 1.78, "in_the_perfect_film": "Ga at 1.83 Å (4 O), Ga at 1.93 Å (4 O), In at 2.08 Å (4 O)", "moved_from_there_Å": 1.62, "spin_in_s,_p_and_d": {"r²SCAN": "0.006 0.082 0.000", "LAK": "0.006 0.085 0.000", "HSE06": "0.006 0.079 0.000"}, "isotropic_coupling_MHz": {"r²SCAN": -51.0, "LAK": -55.8, "HSE06": -48.4}, "principal_values_MHz": {"r²SCAN": [-34.0, -34.7, -84.2], "LAK": [-39.7, -40.1, -87.5], "HSE06": [-31.6, -32.7, -81.0]}}, {"nucleus": "¹⁷O of atom 154", "neighbours_(and_how_many_O_each_metal_has)": "Ga at 1.91 Å (4 O), Ga at 1.96 Å (5 O), In at 2.15 Å (4 O)", "from_the_defect_Å": 5.92, "in_the_perfect_film": "Ga at 1.90 Å (4 O), Ga at 1.94 Å (5 O), In at 2.10 Å (4 O)", "moved_from_there_Å": 0.09, "spin_in_s,_p_and_d": {"r²SCAN": "0.006 0.068 0.000", "LAK": "0.006 0.071 0.000", "HSE06": "0.006 0.065 0.000"}, "isotropic_coupling_MHz": {"r²SCAN": -51.8, "LAK": -53.7, "HSE06": -52.4}, "principal_values_MHz": {"r²SCAN": [-38.1, -38.5, -78.6], "LAK": [-40.4, -40.9, -79.9], "HSE06": [-39.1, -39.5, -78.4]}}, {"nucleus": "⁶⁹Ga of atom 57", "neighbours": "O at 1.79, 1.81, 1.85 and 1.86 Å; nearest metal Ga at 3.16 Å", "from_the_defect_Å": 2.74, "in_the_perfect_film": "O at 1.80, 1.82, 1.83 and 1.93 Å; nearest metal Ga at 3.01 Å", "moved_from_there_Å": 0.19, "spin_in_s,_p_and_d": {"r²SCAN": "-0.001 -0.003 0.000", "LAK": "-0.002 -0.003 0.000", "HSE06": "-0.001 -0.003 0.000"}, "isotropic_coupling_MHz": {"r²SCAN": -22.6, "LAK": -25.4, "HSE06": -22.6}, "principal_values_MHz": {"r²SCAN": [-22.1, -22.3, -23.5], "LAK": [-24.7, -25.2, -26.5], "HSE06": [-22.2, -22.4, -23.3]}}, {"nucleus": "⁶⁹Ga of atom 51", "neighbours": "O at 1.85, 1.85, 1.87 and 1.90 Å; nearest metal In at 2.97 Å", "from_the_defect_Å": 3.08, "in_the_perfect_film": "O at 1.84, 1.85, 1.87 and 1.89 Å; nearest metal In at 2.96 Å", "moved_from_there_Å": 0.15, "spin_in_s,_p_and_d": {"r²SCAN": "0.001 0.001 0.001", "LAK": "0.001 0.001 0.001", "HSE06": "0.001 0.001 0.000"}, "isotropic_coupling_MHz": {"r²SCAN": 19.0, "LAK": 16.7, "HSE06": 16.7}, "principal_values_MHz": {"r²SCAN": [17.8, 18.1, 21.1], "LAK": [15.4, 15.7, 19.0], "HSE06": [15.5, 15.8, 18.7]}}], "ESR_pattern's_standard_deviation_mT": {"whole": {"r²SCAN": 196.2, "LAK": 185.3, "HSE06": 206.7}, "without_the_nucleus_that_adds_most": {"r²SCAN": 56.6, "LAK": 57.4, "HSE06": 54.5}}, "run_times": ["r²SCAN single point with spin, and hyperfine couplings, in VASP (180 atoms): 1,304 s on 16 vCPUs (Intel Xeon).", "LAK single point with spin, and hyperfine couplings, in VASP (180 atoms): 1,839 s on 16 vCPUs (Intel Xeon).", "HSE06 single point with spin, and hyperfine couplings, in VASP (180 atoms): 4,176 s on 32 vCPUs (AMD EPYC)."]}